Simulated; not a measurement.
{"formula": "Ba3SrSn2", "space_group": "Ibam", "property": "Seebeck coefficient against doping and temperature", "of": {"carriers": "holes"}, "method": {"name": "Boltzmann equation at a constant relaxation time, on r²SCAN's bands with spin–orbit coupling", "program": "The DFT code and BoltzTraP2 26.3.1", "known_error": "In our tests on six undoped semimetals at 300 K, it had the wrong sign in four, and missed the measured coefficients by 9 to 177 μV/K. In later tests with the DFT code on ScAs and WSi₂, whose bands overlap by over 1 eV, it had the right signs, and missed their small coefficients by up to 7 μV/K. In our tests on 18 doped crystals with gaps under 1 eV in r²SCAN, it missed 76 measured coefficients by 24 μV/K in the median, and nine in ten by under 100. Our checks add no k-points between the lines that a note describes, so a value can occasionally be off by several times what they show, above all where many bands cross near an edge, as in a supercell."}, "notes": ["The undoped values hang on the gap, and the coefficient above all on the assumption that electrons and holes have the same relaxation time.", "Each mass is that of one parabolic band with as many holes and the same conductivity or Seebeck coefficient. Those are of the holes alone, and count the undoped crystal's own among them.", "The values without an axis are for grains of all orientations side by side.", "While one sign of carrier conducts, the coefficient depends on how the relaxation time changes with energy, and not on its length. The second set of values has scattering in proportion to the density of states, which in doped crystals missed measurements by more, nearly always falling short, and sometimes had the wrong sign.", "Doping only moves the Fermi level in the static crystal's bands, which is crude at 10²¹ per cm³. Phonon drag and polarons are left out, and whether the crystal can be so doped or so heated isn't calculated.", "The remaining notes are on the crystal's structure and ground state.", "The ground state's two gaps alone don't show whether spin–orbit coupling has inverted the bands."], "caution": "Some of these results are doubtful; see the notes after them.", "values": {"net_doping_per_cm3": [1e+18, 1e+19, 1e+20, 1e+21], "seebeck_coefficient_microvolt_per_K": {"300 K": [280, 165, 79, 27], "600 K": [4, 168, 149, 49], "900 K": [14, 55, 174, 69]}, "seebeck_coefficient_with_scattering_by_density_of_states_microvolt_per_K": {"300 K": [178, 79, 20, 3], "600 K": [-29, 60, 49, 6], "900 K": [4, 18, 61, 9]}, "seebeck_coefficient_by_axis_microvolt_per_K": {"a": {"300 K": [273, 157, 75, 31], "600 K": [54, 183, 147, 54], "900 K": [96, 125, 184, 71]}, "b": {"300 K": [330, 200, 84, 4], "600 K": [-250, 38, 140, 12], "900 K": [-249, -209, 87, 32]}, "c": {"300 K": [280, 167, 81, 27], "600 K": [65, 196, 153, 52], "900 K": [105, 134, 189, 73]}}, "conductivity_over_relaxation_time_1e18_per_ohm_m_s": {"300 K": [0.1, 0.8, 5.0, 34], "600 K": [0.6, 0.83, 4.8, 32], "900 K": [2.1, 2.2, 4.7, 28]}, "conductivity_over_relaxation_time_by_axis_1e18_per_ohm_m_s": {"a": {"300 K": [0.16, 1.2, 6.9, 49], "600 K": [0.82, 1.2, 6.6, 47], "900 K": [2.6, 2.7, 6.5, 41]}, "b": {"300 K": [0.025, 0.23, 2.1, 8.4], "600 K": [0.33, 0.34, 1.8, 7.7], "900 K": [1.6, 1.4, 1.8, 6.9]}, "c": {"300 K": [0.12, 0.94, 6.1, 43], "600 K": [0.67, 0.97, 5.9, 41], "900 K": [2.2, 2.4, 5.7, 37]}}, "undoped_seebeck_coefficient_microvolt_per_K": {"300 K": -99, "600 K": -25, "900 K": 9}, "undoped_seebeck_coefficient_with_scattering_by_density_of_states_microvolt_per_K": {"300 K": -158, "600 K": -42, "900 K": 3}, "undoped_seebeck_coefficient_by_axis_microvolt_per_K": {"a": {"300 K": -100, "600 K": 30, "900 K": 92}, "b": {"300 K": -70, "600 K": -282, "900 K": -254}, "c": {"300 K": -103, "600 K": 40, "900 K": 101}}, "undoped_conductivity_over_relaxation_time_1e18_per_ohm_m_s": {"300 K": 0.05, "600 K": 0.6, "900 K": 2.1}, "undoped_conductivity_over_relaxation_time_by_axis_1e18_per_ohm_m_s": {"a": {"300 K": 0.08, "600 K": 0.81, "900 K": 2.6}, "b": {"300 K": 0.01, "600 K": 0.34, "900 K": 1.6}, "c": {"300 K": 0.061, "600 K": 0.66, "900 K": 2.2}}, "undoped_carriers_of_each_sign_per_cm3": {"300 K": 1.9e+17, "600 K": 5.1e+18, "900 K": 2.6e+19}, "fermi_level_below_the_valence_band_top_eV": {"300 K": [-0.03, 0.04, 0.16, 0.44], "600 K": [-0.06, -0.01, 0.14, 0.43], "900 K": [-0.03, -0.02, 0.09, 0.4]}, "conductivity_mass_in_electron_masses": {"300 K": [0.3, 0.35, 0.56, 0.84], "600 K": [0.46, 0.47, 0.59, 0.89], "900 K": [0.6, 0.6, 0.66, 1.0]}, "seebeck_mass_in_electron_masses": {"300 K": [0.29, 0.33, 0.59, 0.9], "600 K": [0.46, 0.48, 0.66, 0.83], "900 K": [0.63, 0.64, 0.72, 0.79]}, "highest_power_factor_over_relaxation_time_1e10_W_per_m_K2_s": {"300 K": 4.2, "600 K": 13, "900 K": 21}, "doping_at_that_power_factor_per_cm3": {"300 K": 3e+20, "600 K": 3e+20, "900 K": 3e+20}, "seebeck_coefficient_at_that_power_factor_microvolt_per_K": {"300 K": 57, "600 K": 100, "900 K": 128}, "with_a_coefficient_of_at_least_100_microvolt_per_K": {"highest_power_factor_over_relaxation_time_1e10_W_per_m_K2_s": {"300 K": 2.6}, "doping_at_that_power_factor_per_cm3": {"300 K": 4e+19}, "seebeck_coefficient_at_that_power_factor_microvolt_per_K": {"300 K": 101}}, "gap_of_these_bands_eV": 0.14}, "structure": {"cell": {"a": 7.853, "b": 17.577, "c": 7.721}, "sites": [["Ba", "4a", 0, 0, 0.25], ["Ba", "8j", 0.2313, 0.3152, 0], ["Sr", "4b", 0.5, 0, 0.25], ["Sn", "8j", 0.2376, 0.6201, 0]], "relaxed_in": "r²SCAN", "starting_structure": "a calculated one from the Alexandria database"}, "ground_state": {"method": "r²SCAN", "program": "dft", "energy_above_hull_meV_per_atom": 66, "magnetic_order": "none"}, "notes_on_the_results": {"notes": ["The undoped crystal's own electrons and holes change the coefficient by 10 μV/K or more up to 10¹⁸ per cm³ at 300 K, up to 10¹⁹ at 600 K and up to 10²⁰ at 900 K, and the second set's often at heavier doping and lower temperature too. Those values hang on the gap, and on giving electrons and holes the same relaxation time. r²SCAN usually makes a gap too narrow.", "The bands have a gap of 0.14 eV, against a gap of 0.23 eV without spin–orbit coupling. A narrow gap or an overlap can change much with the method, and these results with it.", "Within 0.3 eV of their top, the valence bands have maxima at Γ (one valley) and at Γ (one valley, 0.21 eV lower).", "The sums count the calculated bands' states within 1.2 eV of the band edges, with BoltzTraP2's limit on the Fermi function's argument (fd._FD_XMAX) set to 60. For the second set, our script finds the mean squared velocity at each energy in bins of 0.005 meV, on up to eight randomly shifted k-meshes.", "BoltzTraP2 interpolated the bands from 376 k-points that symmetry leaves distinct, and misses further points near the edges by about 2 meV. The crystal's lattice planes lie up to 8.8 Å apart, so each k-point near a band edge was put on a line of 12 across the zone, at right angles to those planes. As a check, the sums were repeated with lines of half as many, and with a Fourier series that is smoother from one line to the next, and on a coarser mesh of the interpolated bands, each time with other random shifts. That changes the given tables of Seebeck coefficients and conductivities by 3% or less, with a coefficient's size taken as at least 86 μV/K and at most 500.", "The highest power factor is sought among the dopings of 10¹⁷ to 10²¹ per cm³ that give the coefficient the carriers' own sign, and leave the Fermi level within 0.5 eV of the gap. At 300 K its coefficient is under 100 μV/K in size, so the carriers' own conduction of heat would leave a poor thermoelectric.", "The remaining notes are on the crystal's structure and ground state.", "In r²SCAN, a gap as narrow as this crystal's is often half the real one, or less."]}, "run_times": {"this_property": ["r²SCAN+SOC single point with band energies, 4 runs (12 atoms, 32 k-points): from 31 s (bands at 18 k-points) to 98 s (bands at 81 k-points) on 16 vCPUs (Intel Xeon), summing to 3.8 min.", "r²SCAN+SOC single point with band energies (12 atoms, 32 k-points, bands at 245 k-points): 8.6 min on 16 vCPUs (Intel Xeon).", "BoltzTraP2, band interpolation and Boltzmann transport, 4 runs (12 atoms, 17 bands): from 13 s to 42 s (both of those: 376 irreducible k-points) on 4 vCPUs (Intel Xeon), summing to 87 s.", "BoltzTraP2, band interpolation and search for valleys (12 atoms, 17 bands, 137 irreducible k-points): 3 s on 4 vCPUs (Intel Xeon).", "Together these used 3.4 vCPU-hours."]}}